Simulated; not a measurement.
{"formula": "RbSbBrF3", "space_group": "P-1", "property": "spin–orbit splittings at the band edges", "method": {"name": "r²SCAN with spin–orbit coupling", "program": "dft", "known_error": "In our tests on 11 semiconductors with no atom heavier than tellurium, r²SCAN's split-off energies were typically 5% under the measured ones (in Carrier and Wei, arXiv:cond-mat/0403409), while its gaps are usually too narrow, and its spin splittings have had only one test against measurement (Sakano et al., arXiv:1205.3005)."}, "notes": ["The bands, and so the gap, were made self-consistent with spin–orbit coupling, with no atom moved.", "The crystal has an inversion, which with time reversal keeps every level twofold, so no band's spins are split.", "Coordinates of k are in the reciprocal axes of the conventional cell.", "The remaining notes are on the crystal's structure and ground state.", "The gap of a halide in r²SCAN is typically 25 to 35% too narrow, by our tests."], "structure": {"cell": {"a": 4.494, "b": 7.7, "c": 8.97, "alpha": 110.45, "beta": 100.04, "gamma": 104.07}, "sites": [["Rb", "2i", 0.0148, 0.189, 0.3504], ["Sb", "2i", 0.314, 0.6608, 0.2078], ["Br", "2i", 0.437, 0.2675, 0.0714], ["F", "2i", 0.2209, 0.2584, 0.6988], ["F", "2i", 0.305, 0.6232, 0.415], ["F", "2i", 0.3962, 0.9446, 0.3189]], "relaxed_in": "r²SCAN", "starting_structure": "a measured one from the Crystallography Open Database"}, "values": {"r²SCAN_gap_without_the_coupling_eV": 4.19, "r²SCAN_gap_with_the_coupling_eV": 4.11, "valence_top_at": "near k = (0.04, −0.04, 0.33)", "conduction_bottom_at": "zone-boundary point k = (0, 0.5, −0.5)", "valence_spin_splitting_meV": 0, "valence_spin_splitting_coefficient_α_eV_Å": 0, "conduction_spin_splitting_meV": 0, "conduction_spin_splitting_coefficient_α_eV_Å": 0}, "ground_state": {"method": "r²SCAN", "program": "dft", "energy_above_hull_meV_per_atom": 0, "magnetic_order": "none"}, "notes_on_the_results": {"notes": ["Without the coupling, neither edge is a threefold level that lies clear of the other bands, so no split-off energy is given."]}, "run_times": {"this_property": ["r²SCAN+SOC single point with band energies (12 atoms, 45 k-points, with a search for the band edges over many further k-points): 13 s on 16 vCPUs (AMD EPYC)."]}}